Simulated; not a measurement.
{"formula": "Ag2InAlSe4", "space_group": "I-4", "property": "point defect", "of": {"defect": "Cr on In's site"}, "method": {"name": "DD-RSH-CAM supercell at one k-point, with the atoms held where r²SCAN+rVV10 left them after a search in PBEsol, and corrected for its size", "program": "Our DFT code for the hybrid's energies, with VASP 6.6.1 for the search and the defect's orbitals, our DFT code for the band gap and the permittivities, and pydefect 0.10.1 for the correction", "known_error": "Only four levels of V to Ni in semiconductors were checked, which were 0.5 eV from measured ones on average and up to 1.2. Those checks against measurement, and any on this hybrid's levels in the notes, took its energies from VASP, and weren't repeated with our DFT code's, which are used here."}, "notes": ["Charges from +3 to −3 were calculated, in a supercell of 48 atoms whose images lie 11.1 Å apart. There, at one mean-value k-point, away from Γ, VASP relaxed 33 defect structures with PBEsol, and then, with r²SCAN+rVV10, the best at each charge that the defect held. A relaxation stops, often at its first step in the second functional, once it is predicted to gain under 4 meV more in the first or 8 meV in the second, and that gain is counted. One that runs out of steps may have up to 50 meV left. The size correction (after Kumagai and Oba) uses a static permittivity of 9.6 to 9.7 by axis.", "Where Cr has a partly filled d or f shell, its levels are less sure, since its structures and spins are r²SCAN's, and a hybrid too can misplace such a shell.", "Only the nearest neighbours are listed, so longer bonds may be left out.", "The remaining notes are on the crystal's structure and ground state.", "r²SCAN+rVV10 puts Cu's and Ag's filled d levels too high, so such a compound's gap is typically 0.6 to 1.1 eV too narrow, and can close."], "structure": {"cell": {"a": 6.051, "c": 11.316}, "sites": [["Ag", "2a", 0, 0, 0], ["Ag", "2c", 0, 0.5, 0.25], ["In", "2b", 0, 0, 0.5], ["Al", "2d", 0, 0.5, 0.75], ["Se", "8g", 0.2292, 0.2652, 0.632]], "relaxed_in": "r²SCAN+rVV10", "starting_structure": "a calculated one from the Materials Project"}, "values": {"host_band_gap_eV": 2.1, "stable_charges": [0, -1], "transition_levels": [{"charges": "0/-1", "above_valence_band_eV": 0.83, "below_conduction_band_eV": 1.27}]}, "ground_state": {"method": "r²SCAN+rVV10", "program": "our DFT code", "energy_above_hull_meV_per_atom": 1, "magnetic_order": "none"}, "notes_on_the_results": {"notes": ["VASP then ran DD-RSH-CAM on four of the defect's structures and on the perfect cell, with the atoms held. Those are the states that were stable in r²SCAN or might become so, and the hybrid hasn't tested any other charge. The valence-band top is the perfect cell's highest level, moved by r²SCAN's step from its k-point to the true top, and the gap of 2.1 eV is DD-RSH-CAM's by our DFT code. DD-RSH-CAM's share of exact exchange falls from 100% at short range to 14% at long range, which is the inverse of the crystal's electronic permittivity, and is half way between at 0.4 Å. Our DFT code then ran each of VASP's DD-RSH-CAM supercells again, with its own PAW files, starting from VASP's spins, and sought no other spin. The hybrid's energies and forces, the potentials for its size corrections and the perfect cell's levels are all our DFT code's. VASP's runs give only the shapes and heights of the defect's orbitals, which decide whether a state counts, and the atoms' shares of the spin.", "As the Fermi level rises through the gap, the defect's charge goes from 0 to −1. (0/−1) lies 0.83 eV above the valence-band top and 1.27 eV below the conduction-band bottom. No positive state was found to be stable in the gap (though the crossing (+1/0) lies only 0.05 eV inside the valence band).", "Counting from the valence-band top, the study from r²SCAN+rVV10's energies, in HSE06's gap of 1.6 eV, has (+1/0) at 0.49 eV; (0/−1) at 1.29 eV. That puts (+1/0) 1.11 eV and (0/−1) 0.32 eV below HSE06's conduction-band bottom.", "At a charge of 0, with three unpaired electrons and 88% of the atoms' spin on one Cr, it has 4 Se at 2.45 Å, where In had 4 Se at 2.59 Å. At a charge of −1, with four unpaired electrons and 97% of the atoms' spin on one Cr, it has 4 Se at 2.49 to 2.54 Å, where In had 4 Se at 2.59 Å."]}, "run_times": {"this_property": ["Our DFT code, r²SCAN DFPT permittivity and Born charges with their ground state (8 atoms, 5×5×5 k-mesh, 8×8×8 k-mesh for the density and further k-points of its own for the field's response): 79 s on 16 vCPUs (AMD EPYC).", "Our DFT code, RPA@r²SCAN dielectric matrix at one q-point with its ground state (8 atoms, 4 k-points, 864 empty bands, 150 eV screening cutoff): 24 s on 16 vCPUs (AMD EPYC).", "Our DFT code, DD-RSH-CAM single point (8 atoms, 75 k-points): 62 s on 16 vCPUs (AMD EPYC).", "Our DFT code, DD-RSH-CAM's screened stand-in single point with band energies (8 atoms, 75 k-points, bands at 2 k-points): 95 s on 16 vCPUs (AMD EPYC).", "Our DFT code, r²SCAN single point, 2 runs (8 atoms): 12 s (200 k-points) and 14 s (4×4×4 k-mesh) on 4 vCPUs.", "Our DFT code, r²SCAN single point with band energies, 3 runs (8 atoms): from 7 s (5×5×5 k-mesh, bands at 4 k-points) to 13 s (4×4×4 k-mesh, bands at 3 k-points) on 4 vCPUs, summing to 31 s.", "Our DFT code, HSE06 single point with band energies (8 atoms, 75 k-points, bands at 2 k-points): 43 s on 16 vCPUs (AMD EPYC).", "Our DFT code, r²SCAN DFPT Γ-point phonons, permittivity and Born charges with their ground state (8 atoms, 5×5×5 k-mesh, 8×8×8 k-mesh for the density and further k-points of its own for the field's response): 3.4 min on 4 vCPUs (AMD EPYC).", "pydefect, finite-size charge corrections, 41 runs: 2 to 4 s each on 4 vCPUs, summing to 96 s.", "Our DFT code, DD-RSH-CAM single point of a supercell, 5 runs (48 atoms, 1 k-point): from 4.5 min to 37 min (both of those: spin-polarised) on 4 vCPUs (Intel Xeon), summing to 83 min.", "Its runs, timed or not, include those on the perfect crystal, and the semilocal search for the defect's structures."]}}